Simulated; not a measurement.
{"formula": "Ba2CuO4", "space_group": "I4/mmm", "property": "optical response and colour of a metal", "method": {"name": "r²SCAN", "program": "dft", "known_error": "In our tests on 21 metals, its reflectance near 633 nm missed the measured one by 4 percentage points in the median, but by 19 to 28 in copper, TiN and AuAl₂, and in an earlier test by 38 in VN."}, "notes": ["The spectrum is that of independent particles, without local fields or spin–orbit coupling. The free electrons' damping isn't calculated, but taken as 0.1 eV. The transitions between bands are smeared by 0.1 eV, and their lifetimes, which would smooth peaks and dips, are left out.", "A reflectance is a flat surface's at normal incidence, and the colour is that of its mirror reflection in daylight. They and ε are means over polarisations. The film is free-standing and has that mean ε, and the sunlight is AM1.5G. The sphere is far smaller than the wavelength, and a value for a range is a mean over photon energy. The dip is the lowest clear local minimum from 390 to 750 nm, and its place is only rough.", "Correlation, which makes the electrons of a narrow d band heavier, is left out, so the real plasma energies are probably lower.", "The lowest plasmon is taken as the first energy at which ε₁ rises through zero with an ε₂ under 2, or under 5 if that zero is sharp. The strongest peak of energy loss can lie far higher."], "caution": "The crystal's structure or ground state is in some doubt; see the notes after the results.", "values": {"unscreened_plasma_energy_of_free_electrons_eV": 3.08, "least_unscreened_plasma_energy_over_polarisations_eV": 0.77, "polarisation_of_plasmon_and_onset": "across c", "lowest_plasmon_eV": 3.2, "interband_onset_eV": null, "width_of_clear_window_above_plasmon_eV": 2.82, "reflectance_percent": {"450 nm": 41, "550 nm": 38, "633 nm": 42, "650 nm": 43}, "permittivity_at_633_nm": {"ε1": 1.2, "ε2": 6.4}, "dip_in_reflectance": {"wavelength_nm": 580, "reflectance_percent": 38}, "interband_ε2": {"0.5 eV": 9.1, "0.75 eV": 3.4, "1 eV": 3.9, "1.25 eV": 7.0, "1.5 eV": 7.0, "2 eV": 6.3, "3 eV": 1.9, "5 eV": 0.19}, "colour_CIELAB": {"L*": 69, "a*": 2, "b*": -2, "C*": 3}, "sunlight_absorbed_by_an_opaque_piece_percent": 58, "daylight_through_a_10_nm_film_percent": 55, "width_of_hyperbolic_range_eV": 0.72, "absorption_of_a_small_sphere_in_water_um2_per_um3": {"400 to 700 nm": 40, "700 to 1350 nm": 14}, "mean_interband_ε2_from_800_to_2500_nm": 5.4}, "structure": {"cell": {"a": 4.007, "c": 12.924}, "sites": [["Ba", "4e", 0, 0, 0.3583], ["Cu", "2a", 0, 0, 0], ["O", "4c", 0, 0.5, 0], ["O", "4e", 0, 0, 0.1468]], "relaxed_in": "r²SCAN", "starting_structure": "a calculated one from the Alexandria database"}, "ground_state": {"method": "r²SCAN", "program": "dft", "energy_above_hull_meV_per_atom": 64, "magnetic_order": "none"}, "notes_on_the_results": {"notes": ["The free electrons' plasma energy is 3.08 eV (3.7 across c and 0.8 along c). The plasmon is given for light polarised across c, where the crystal conducts best. With the transitions between bands, the lowest plasmon lies at 3.20 eV, where that polarisation's ε₁ rises through zero and ε₂, with the free electrons' part, is 0.46. By axis, the lowest plasmons are: 3.20 eV across c and 4.54 eV (a zero at 0.17 eV is too damped) along c.", "Up to 8 eV, the mean ε₂ of the transitions between bands has local peaks of 7.2 at 1.4 eV, 3.7 at 3.5 eV and 2.7 at 6.6 eV. For light polarised across c, the ε₂ of the transitions between bands is already over 1 at 0.3 eV, the lowest energy that is looked at, so no onset is given. But it falls under 1 higher up. Counting only energies below 5 eV, it stays there longest from 2.91 eV, and that stretch ends at 6.02 eV. It stays under 1 from the plasmon up to 6.02 eV, which is a clear window of 2.82 eV.", "At 633 nm, by axis, ε is −2.7 + 5.2i across c and 9.1 + 8.6i along c. Depending on the polarisation, it reflects 46% across c and 35% along c, a contrast of 12 points by the unrounded values.", "Between 0.5 and 5 eV, a small sphere of it in water absorbs with its most prominent peak at 4.28 eV, where its cross-section for each volume is 92 μm² per μm³ and ε is −2.9 + 1.5i for the polarisation that absorbs most. The sphere's plasmon needs ε₁ near −3.5 and a small ε₂.", "From 0.3 eV, the lowest energy that is looked at, to 1.02 eV the crystal is hyperbolic: ε₁ is negative for one polarisation and positive for another, and in both larger in size than ε₂. The loss matters least at 0.72 eV, where ε is −22 + 6.5i across c and 9.5 + 5.0i along c. Its upper end is set by the negative ε₁, and just beyond it ε is −4.8 + 4.8i across c. The next widest such range is from 4.19 to 4.53 eV.", "The remaining notes are on the crystal's structure and ground state.", "By the formula's charges, there are holes on its Cu or its anions, which r²SCAN may spread too far. So the real crystal may have moments or a gap, as most other salts with such holes do in our calculations."]}, "run_times": {"this_property": ["r²SCAN single point with independent-particle optics (7 atoms, 576 k-points, 43 empty bands): 6.5 min on 4 vCPUs (Intel Xeon)."]}}